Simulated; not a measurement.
{"formula": "Bi4O4Se3", "space_group": "Amm2", "property": "piezoelectric response", "method": {"name": "r²SCAN, from the Berry phases and stresses of strained cells, the Born charges and the vibrations at Γ, at 0 K", "program": "dft", "known_error": "In our tests of r²SCAN on three crystals like wurtzite, d₃₃ was 2 to 20% from the measured one, and a soft crystal's coefficients, or those whose electrons' and atoms' parts largely cancel, can be much further off."}, "notes": ["The values leave out spin–orbit coupling.", "The remaining notes are on the crystal's structure and ground state.", "The ground state's two gaps alone don't show whether spin–orbit coupling has inverted the bands.", "Without spin–orbit coupling, the gap in r²SCAN of a compound of Pb, Bi or Po can be far wider than the real one, as it is in PbTe and Bi₂Te₃.", "With spin–orbit coupling a gap in r²SCAN is usually too narrow, unless the bands are inverted, so it needn't be nearer the real one than the gap without."], "caution": "Some of these results are doubtful; see the notes after them.", "values": {"largest_longitudinal_e_C_per_m2": null, "largest_longitudinal_d_pC_per_N": null, "largest_shear_d_pC_per_N": null, "size_of_hydrostatic_d_pC_per_N": null, "largest_longitudinal_g_mV_m_per_N": null, "largest_thickness_coupling_k2_percent": null, "largest_shear_thickness_coupling_k2_percent": null, "largest_clamped_film_e31f_C_per_m2": null, "largest_harvesting_figure_GPa": null, "e_C_per_m2": null, "d_pC_per_N": null}, "structure": {"cell": {"a": 8.379, "b": 3.923, "c": 13.282}, "sites": [["Bi", "2a", 0, 0, 0], ["Bi", "2b", 0.5, 0, 0.0165], ["Bi", "4c", 0.2324, 0, 0.6879], ["O", "2a", 0, 0, 0.5824], ["O", "2b", 0.5, 0, 0.612], ["O", "4c", 0.2402, 0, 0.0848], ["Se", "2a", 0, 0, 0.2969], ["Se", "4c", 0.3542, 0, 0.3516]], "relaxed_in": "r²SCAN", "starting_structure": "a calculated one, made by putting other elements into a structure from the Materials Project or the Crystallography Open Database and relaxing it with the learned potential PET-OMat"}, "ground_state": {"method": "r²SCAN", "program": "dft", "energy_above_hull_meV_per_atom": 49, "magnetic_order": "none"}, "notes_on_the_results": {"notes": ["No reliable coefficients were found. A vibration at Γ is imaginary, at 24i cm⁻¹, so in r²SCAN the crystal would distort, unless zero-point motion or heat holds it. The response to a strain is given only at a minimum. That vibration's kinetic energy is 56% Bi and 40% Se. Moving the atoms along the vibration at 24i cm⁻¹ would lower the space group to Cm."]}, "run_times": {"this_property": ["r²SCAN DFPT Γ-point phonons, permittivity and Born charges with their ground state (11 atoms, 120 k-points, further k-points of its own for the field's response): 79 s on 16 vCPUs (AMD EPYC).", "r²SCAN DFPT Γ-point phonons with their ground state (11 atoms, 432 k-points): 2.1 min on 16 vCPUs (AMD EPYC).", "Together these used 54 vCPU-minutes."]}}